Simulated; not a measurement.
{"formula": "MgZnSe2", "space_group": "Pna2_1", "property": "point defect", "of": {"defect": "Ni on Mg's site"}, "method": {"name": "r²SCAN+rVV10 supercell at one k-point, searched from several starting structures in PBEsol, corrected for its size, and set against HSE06's band edges", "program": "VASP 6.6.1, with our DFT code for the band edges and the permittivity, and pydefect 0.10.1 for the correction", "known_error": "Twenty-nine levels of Ti to Cu, nearly all in tetrahedral semiconductors, were 0.2 eV from measured ones on average, but both in gaps of over 3.5 eV were 0.8 too high; formation energies were 0.5 eV off for Schottky and Frenkel pairs, nearly all in halides, and a like calculation of neutral oxygen vacancies was 0.8 eV off."}, "notes": ["Charges from +4 to −2 were calculated, in a supercell of 48 atoms whose images lie 9.7 Å apart. There, at one mean-value k-point, away from Γ, VASP relaxed 30 defect structures with PBEsol, and then, with r²SCAN+rVV10, the best at each charge that the defect held. A relaxation stops, often at its first step in the second functional, once it is predicted to gain under 4 meV more in the first or 8 meV in the second, and that gain is counted. One that runs out of steps may have up to 50 meV left. The size correction (after Kumagai and Oba) uses a static permittivity of 7.7 to 8.1 by axis.", "An electron that might trap itself beside it wasn't sought. Only the nearest neighbours are listed, so longer bonds may be left out. HSE06 often makes so wide a gap too narrow, by a few tenths of an eV or, in the widest, by over 2 eV, so levels may lie further from one edge or both than is given, and one just inside the true gap may be missed. The edges' error also passes into the formation energies of charged states, and of those with a shallow or localised carrier.", "The remaining notes are on the crystal's structure and ground state.", "The gap in r²SCAN+rVV10 is typically 20 to 30% too narrow, by our tests."], "caution": "Some of these results are doubtful; see the notes after them.", "values": {"host_band_gap_eV": 3.12, "stable_charges": [1, 0, -1], "further_charges_may_be_stable": true, "transition_levels": [{"charges": "+1/0", "above_valence_band_eV": 0.46, "below_conduction_band_eV": 2.66}, {"charges": "0/-1", "above_valence_band_eV": 2.24, "below_conduction_band_eV": 0.88}], "formation_energy_with_fermi_level_at_valence_band_top_eV": {"+2": 0.92, "+1": 0.17, "0": 0.64, "-1": 2.88, "-2": 6.64}, "formation_energy_with_fermi_level_in_mid_gap_eV": 0.64, "growth_for_these_energies": {"favours_the_defect": "most", "chemical_potentials_from_elements_at_0_K_eV": {"Ni": 0.0, "Mg": -2.23}, "in_equilibrium_with": ["the phases into which the crystal would decompose, in its place", "solid MgSe from the Materials Project", "solid NiSe from the Materials Project"]}, "unpaired_electrons": {"+1": 3, "0": 2, "-1": 1}, "capture_of_a_carrier": {"charge_before": -1, "captures": "hole", "zero_phonon_line_eV": 2.24, "relaxation_energy_eV": 0.21, "mean_phonon_energy_meV": 27, "huang_rhys_factor": 7.9, "classical_barrier_to_nonradiative_capture_eV": 4.82, "emission_peak_if_radiative_eV": 2.03, "emission_width_at_300_K_eV": 0.26}}, "structure": {"cell": {"a": 7.081, "b": 8.201, "c": 6.677}, "sites": [["Mg", "4a", 0.0867, 0.1235, 0], ["Zn", "4a", 0.0802, 0.6258, 0.0021], ["Se", "4a", 0.0743, 0.6182, 0.3691], ["Se", "4a", 0.0912, 0.1324, 0.3847]], "relaxed_in": "r²SCAN+rVV10", "starting_structure": "a calculated one from the Alexandria database"}, "ground_state": {"method": "r²SCAN+rVV10", "program": "our DFT code", "energy_above_hull_meV_per_atom": 24, "magnetic_order": "none"}, "notes_on_the_results": {"notes": ["Aligned by the mean electrostatic potential, HSE06's valence-band top lies 0.33 eV below r²SCAN+rVV10's, and its conduction-band bottom 0.15 eV above r²SCAN+rVV10's, whose gap is 2.64 eV with the supercell's settings. Unless it is said below, a deep level stays put while those edges move, so its depth changes by that edge's shift.", "At a charge of 0, with two unpaired electrons and 82% of the atoms' spin on one Ni, it has 4 Se at 2.43 Å, where Mg had 4 Se at 2.56 Å. At a charge of −1, with one unpaired electron and 94% of the atoms' spin on one Ni, it has 4 Se at 2.43 Å, where Mg had 4 Se at 2.56 Å. At a charge of +1, with three unpaired electrons and 62% of the atoms' spin on one Ni, it has 4 Se at 2.39 Å, where Mg had 4 Se at 2.56 Å.", "These energies put the crystal 24 meV per atom above its competing phases of other formulas, which is within the functional's error, so it is taken as level with them, which narrows the chemical potentials' range or fixes them.", "At a charge of −1 the defect can capture a hole from the valence-band top, which frees 2.24 eV. The atoms then move, by 1.8 amu^½ Å in mass-weighted distance, and give 0.21 eV to phonons, so the emission peaks at 2.03 eV. Of that relaxation, 0.12 eV is the correction for the cell's size, mostly for the ions' polarisation beyond it. The motion and its forces are only those within the cell. By the forces that set off that motion, the phonons' mean energy is 27 meV, and so the Huang–Rhys factor is 7.9. That makes the band 0.18 eV wide at half its height in the cold, and 0.26 eV at 300 K. The two states' parabolas cross 4.8 eV up, which is the classical barrier to capture without light. Any error in HSE06's gap passes into these energies. Stiff modes rule the phonons' mean energy, so the Huang–Rhys factor is a lower bound. This isn't the light of a transition within Ni's own d or f shells, which wasn't calculated. In our tests in GaN, this method's emission peaks were 0.15 to 0.9 eV too low.", "Where Ni has a partly filled d or f shell, its levels are less sure, since r²SCAN misplaces such a shell. At a charge of +2 a state with four unpaired electrons lay lowest in PBEsol, but had some of its charge in a band. So the one that was kept, with no unpaired electrons, may be an excited state, and that charge more stable than it seems.", "These numbers aren't settled, and are only for information. With the Fermi level at the valence-band top, the formation energy came out at 2.68 eV at a charge of +4.", "With the Fermi level less than 0.25 eV below the conduction-band bottom its energy is below zero, so it would form until it had pushed the Fermi level back."]}, "run_times": {"this_property": ["Our DFT code, r²SCAN single point, 2 runs (16 atoms): 19 s (36 k-points) and 34 s (96 k-points) on 4 vCPUs (AMD EPYC).", "Our DFT code, r²SCAN single point with band energies (16 atoms, 36 k-points, bands at 72 k-points): 19 s on 16 vCPUs (AMD EPYC).", "Our DFT code, r²SCAN single point with band energies (16 atoms, 36 k-points, bands at 5 k-points): 22 s on 4 vCPUs (AMD EPYC).", "Our DFT code, HSE06 single point (16 atoms, 36 k-points): 2.2 min on 16 vCPUs (AMD EPYC).", "Our DFT code, r²SCAN single point with band energies (16 atoms, 54 k-points, bands at 4 k-points): 27 s on 4 vCPUs (AMD EPYC).", "Our DFT code, r²SCAN DFPT Γ-point phonons, permittivity and Born charges with their ground state (16 atoms, 48 k-points, further k-points of its own for the field's response): 2.1 min on 16 vCPUs (AMD EPYC).", "pydefect, finite-size charge corrections, 37 runs: 2 to 4 s each on 4 vCPUs, summing to 1.7 min.", "Its runs, timed or not, include those on the perfect crystal, and any on an element, but not those behind its hull of competing phases."]}}